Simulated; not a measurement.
{"title": "the first reaction of H• near the Ge–Ge back bond of (*Ge)(*GeF)GeF₂, on Ge(110), with one F on each top Ge atom (after 1 F₂)", "sort": "an etchant's first reaction at a bond", "process": "chemical etching, by neutral molecules or atoms in a vacuum, with no ions, light or solvent", "equation": "the surface + H(g) → H (on the site's own Ge49), with the surface's Ge49–Ge57 parted", "notation": "A star marks an atom that is bound to the rest of the solid, a dot a dangling bond, and (g) one molecule or atom in the gas.", "surface": "Ge(110), with one F on each top Ge atom. It was made from the H-ended face, with F in place of each H. The surface had already been through (*Ge)(*GeF)₂GeF + F₂(g) → (*Ge)(*GeF)GeF₂ + *GeF₂. Each earlier step gave the lowest such product that a search found, whatever its barrier.", "molecules": ["H, hydrogen atom"], "method": {"slab": "The slab was cut from the bulk crystal, with 5 atomic layers and an H-capped back. The lowest layer and its H are held. For this record DFT relaxed all but the 24 held atoms of the slab's 86 (Ge₆₀H₁₂F₁₄), in a periodic cell of 12.00 by 11.31 Å at 90° (1.36 nm²) that is 25 Å high.", "dft": "Plane-wave PAW DFT, with a cutoff of 570 eV (around which the plane waves fade out), a 2×2 mesh of k-points shifted from Γ by 0.5 and 0.5 of a step, Gaussian smearing of 0.01 eV and a dipole correction. Each gas is one molecule in a box, at the same cutoff. Structures were converged on r²SCAN+rVV10's own forces, to 0.03 eV/Å unless a doubt says otherwise, by our optimiser, in which a learned potential only chooses the next point. Each energy is then a single point with a search for lower electronic states, magnetic ones included. The values in HSE06-D3(BJ), rev-vdW-DF2 and RPBE are such single points on r²SCAN+rVV10's structures, and not those methods' own minima or saddles. RPBE has no dispersion term, so can put a state that dispersion binds, as it does a large adsorbed molecule, far too high.", "search": "Paths were searched with the potential PET-MAD (PET-MAD-S 1.6, learned from r²SCAN without spin), with D3(BJ) added. From 2 choices of reacting atoms it relaxed 80 poses with the bonds half made, tried to climb from 5 of them to saddles, and drove the bonds from 10 other starts, and found 3 paths, repeats included. The choices were of these sorts: at the reacting atom; at its neighbour. One of the lowest paths was then tried in DFT. A lower path, or another reaction altogether, may exist. Any barrier between the gas and the path's start wasn't searched for in DFT. Beside those counts, a second search from 24 new starts, with another learned potential, offered DFT no further path. Paths that begin after some other reaction were refused.", "clusters": "A value “on a cluster” is the slab's in HSE06-D3(BJ), plus the named method's less HSE06-D3(BJ)'s on H10F3Ge5, which is cut from each structure around the reacting atoms, with H on its 9 cut bonds. A gas is its own cluster. Those runs are the DFT code's, all-electron and scalar-relativistic, with the functionals in x2c-TZVPPall with added diffuse functions, and with no counterpoise correction. CCSD(T) is on restricted Hartree–Fock orbitals, with a frozen core and frozen natural orbitals, in x2c-TZVPPall, and MP2 adds the step to x2c-QZVPPall with diffuse functions, without extrapolating. Whatever the cluster leaves out, such as most of a molecule's binding by dispersion, stays the hybrid's. As a test of the cut, the change from r²SCAN+rVV10 to HSE06-D3(BJ) in the reaction energy differs by 0.02 eV between cluster and slab, or 1% of that value.", "zero_point_terms": "They are harmonic, from the vibrations of 6 atoms at and around the reacting bonds, with all the others held.", "warnings": "The optimiser's points go through the program's interface for dynamics, which can warn of a trajectory's energy whenever the search jumps to an unrelated structure. A real change of electronic state at a given structure shows against its single point, and is then listed as a doubt."}, "known_errors": ["For five abstractions of H from silanes and germane by H or Br atoms in the gas, whose measured activation energies are 0.03 to 0.22 eV, r²SCAN+rVV10 and HSE06-D3(BJ) gave no barrier, and CCSD(T) on r²SCAN+rVV10's paths was 67% too low, so all missed our mark. The highest step of one atom's removal didn't predict the measured activation energies of eight whole etches of Si and SiO₂, and missed our mark. Three of those, all by halogens or their atoms, had a stage for which no path to a stable product was found, and the other five were off by 0.8 eV on average (about 80%).", "In a random 44 steps with a whole barrier, a harder search from another seed moved that by a mean 0.04 eV (3%), and lowered no highest saddle by over 0.05 eV, but in two it found only a barrier 0.3 or 0.5 eV (5 or 48%) higher. Of eight with a partial or stray path, it lowered one by 1.05 eV (75% of those barriers' mean). Of 11 with no barrier, it gave a saddle in one. ", "Energies are electronic ones, extrapolated to no smearing, with no zero-point, thermal or entropy terms and no spin–orbit coupling. They hold for this slab and coverage, and the slab's size wasn't varied for this case.", "A surface that earlier steps prepared may not be in its lowest form. ", "Only this bond was searched, so the etchant may react more easily at another. ", "An earlier step can leave the site far uphill, by up to 4 eV on diamond and SiC and about 1 eV on H-ended (110) faces of Si and Ge. The next step can relieve that strain, which may then be half or more of its reaction energy."], "doubts": ["Semilocal DFT spreads an unpaired electron too widely, which usually lowers a radical's barriers, and can remove them.", "Some of these results are doubtful; see the notes after them."], "reacting_bonds": {"mechanism_searched": "A search for the cleavage of just this bond found no path from the whole etchant and surface. So this one asked only for the radical's binding to either of its atoms, and the equation tells what followed.", "how_the_search_began": "at the reacting atom", "bonds_to_form": ["Ge49–H87"]}, "outcome": "No barrier was found along this path. DFT followed it downhill to the reacted state. It starts 0.08 eV below the reactants apart, with the gas's nearest atom 3.1 Å from one of the surface's.", "values": [{"quantity": "barrier from the path's start to its end", "definition": "No saddle was found, in r²SCAN+rVV10. The other methods didn't test that.", "eV": {"r²SCAN+rVV10": 0.0}}, {"quantity": "reaction energy", "definition": "The energy of the path's end less that of the reactants apart. It's negative where the step releases energy. The product is the minimum in which this path ends, and may not be the lowest.", "eV": {"r²SCAN+rVV10": -1.54, "CCSD(T) on a cluster": -1.4, "HSE06-D3(BJ)": -1.44, "rev-vdW-DF2": -1.6, "RPBE": -1.19, "ωB97M-V on a cluster": -1.52}, "agreement": "The slab's 3 methods with dispersion agree on the sign, and span 0.16 eV, or 10% of r²SCAN+rVV10's value. RPBE, without dispersion, has the same sign as r²SCAN+rVV10.", "zero_point_term_to_add_eV": {"r²SCAN+rVV10": 0.21}}], "states": {"about": "All of these are r²SCAN+rVV10's, unless a key names another method. An atom's number is its place in the cell, and a bonded neighbour is any atom within about 1.3 times the sum of the covalent radii, which at a saddle can be a mere contact. Energies count from the surface before the step, with any arriving gas far away. Stiff vibrations are the harmonic ones above 1300 cm⁻¹, of the atoms around the reacting bonds alone. Bader's charges are left out where their basins were doubtful, and on a slab with covalent bonds between like atoms, where their signs can mislead. Löwdin's are on another scale, and are too positive by the electrons that their orbitals miss, as their mean shows. Atoms' moments are Hirshfeld's. A slab's gap and edges are those of the whole thin slab at its k-points, surface states and underside included, so they aren't the material's own. Those points omit Γ, so they can overstate even the slab's gap, and serve only to compare states. The dipole is the whole cell's, and is positive where its positive end is on top.", "in_order": [{"state": "the surface before the step", "is": "a minimum", "bonded_neighbours_Å": {"Ge49": "F73 1.74, F85 1.75, Ge45 2.43, Ge57 2.46"}, "loewdin_charges_e": {"Ge49": 1.02, "mean of all atoms": 0.03}, "gap_eV": {"r²SCAN+rVV10": 2.02, "HSE06-D3(BJ)": 2.41}, "band_edges_from_the_vacuum_eV": {"r²SCAN+rVV10": {"highest_filled": -7.6, "lowest_empty": -5.59}, "HSE06-D3(BJ)": {"highest_filled": -7.91, "lowest_empty": -5.49}}, "dipole_e_Å": -1.99}, {"state": "the arriving gas", "is": "an atom of H", "bonded_neighbours_Å": {"H87": "none"}, "loewdin_charges_e": {"H87": 0.0, "mean of all atoms": 0.0}, "moments_muB": {"molecule": 1.0, "H87": 1.0}}, {"state": "the path's start", "is": "no minimum, but the point from which DFT's free relaxation began, as the potential's search placed it", "energy_eV": -0.08, "lengths_Å": {"Ge49–H87": 3.27}}, {"state": "the path's end", "is": "a minimum", "energy_eV": -1.54, "lengths_Å": {"Ge49–H87": 1.52}, "stiff_vibrations_per_cm": [2152], "bonded_neighbours_Å": {"Ge49": "H87 1.52, F85 1.75, F73 1.78, Ge45 2.47", "H87": "Ge49 1.52"}, "loewdin_charges_e": {"Ge49": 1.09, "H87": 0.02, "mean of all atoms": 0.03}, "moments_muB": {"cell": 1.0, "Ge57": 0.4}, "gap_eV": {"r²SCAN+rVV10": 0.82, "HSE06-D3(BJ)": 1.19}, "dipole_e_Å": -1.83, "other_bonds_since_the_reactants": "Ge49–Ge57 parted"}]}, "structures": {"about": "Positions in Å of the reacting groups and the atoms that hold them, with the vacuum along +z. The minima and saddles are r²SCAN+rVV10's. The slab is periodic in its plane, so two bonded atoms may be printed a cell apart.", "the path's start": "Ge45 6.00 -0.06 13.14; Ge49 6.31 1.02 15.31; Ge57 7.95 2.85 15.28; F73 7.16 -0.25 16.12; F85 4.77 0.87 16.10; H87 6.51 1.74 18.50", "the path's end": "Ge45 6.04 -0.07 13.29; Ge49 5.97 0.35 15.72; Ge57 7.96 2.81 15.09; F73 6.04 -1.42 15.98; F85 4.26 0.43 16.09; H87 6.79 0.85 16.90"}, "notes_on_the_results": {"doubts": ["By the path's end, Ge49–Ge57 parted too. The search didn't ask for that, and the energies include it."]}, "run_times": ["r²SCAN+rVV10 relaxation, with the learned potential PET-MAD choosing the steps, 8 runs (84 to 87 atoms): 72 to 2,445 s each on 16 vCPUs (AMD EPYC, Intel Xeon).", "r²SCAN+rVV10 single point, with a search for lower electronic states, 10 runs (84 to 87 atoms): 170 to 929 s each on 16 vCPUs (AMD EPYC, AMD EPYC 9755, Intel Xeon, Intel Xeon 6975P-C, Intel Xeon Platinum 8259CL).", "search for the lowest product with the learned potential PET-MAD and D3(BJ), 2 runs (86 to 87 atoms): 184 to 252 s each on 16 vCPUs (AMD EPYC).", "r²SCAN+rVV10 relaxation of a molecule in the DFT code, with the learned potential PET-MAD choosing the steps, 2 runs (1 to 2 atoms): 16 to 28 s each on 8 vCPUs (AMD EPYC).", "r²SCAN+rVV10 single point of a molecule in the DFT code, with a search for lower electronic states, 2 runs (1 to 2 atoms): 18 to 33 s each on 8 vCPUs (AMD EPYC).", "relaxations with the learned potential PET-MAD and D3(BJ) (86 atoms): 174 s on 8 vCPUs (AMD EPYC).", "search for the step's paths with the learned potential PET-MAD and D3(BJ), 2 runs (87 atoms): 957 to 3,818 s each on 16 vCPUs (AMD EPYC, Intel Xeon).", "starts for a second search with the learned potential PET-MAD and D3(BJ), 2 runs (87 atoms): 83 to 101 s each on 8 vCPUs (Intel Xeon).", "searches for saddles and their ends with a learned potential, and not DFT, 2 runs (87 atoms): 35 to 128 s each on one shared H100.", "single points on a second search's paths with the learned potential PET-MAD and D3(BJ) (87 atoms): 85 s on 4 vCPUs (Intel Xeon).", "r²SCAN+rVV10 search for saddles and their ends in the DFT code, with the learned potential PET-MAD choosing the steps, 2 runs (87 atoms): 1,574 to 12,683 s each on 16 vCPUs (AMD EPYC, Intel Xeon).", "rev-vdW-DF2 single point of a molecule in the DFT code, with a search for lower electronic states (1 atoms): 14 s on 8 vCPUs (AMD EPYC).", "RPBE single point of a molecule in the DFT code, with a search for lower electronic states (1 atoms): 9 s on 8 vCPUs (AMD EPYC).", "HSE06-D3(BJ) single point of a molecule in the DFT code, with a search for lower electronic states (1 atoms): 10 s on 8 vCPUs (AMD EPYC).", "rev-vdW-DF2 single point, with a search for lower electronic states, 3 runs (86 to 87 atoms): 131 to 218 s each on 16 vCPUs (AMD EPYC, Intel Xeon).", "RPBE single point, with a search for lower electronic states, 3 runs (86 to 87 atoms): 203 to 226 s each on 16 vCPUs (Intel Xeon, Intel Xeon 6975P-C).", "HSE06-D3(BJ) single point, with a search for lower electronic states, 3 runs (86 to 87 atoms): 27 to 31 s each on one H100.", "r²SCAN+rVV10 force constants by finite differences in the DFT code, 4 runs (86 to 87 atoms): 673 to 3,144 s each on 16 vCPUs (AMD EPYC, Intel Xeon).", "r²SCAN+rVV10 force constants by finite differences in the DFT code (1 atoms): 32 s on 8 vCPUs (AMD EPYC).", "single points of a molecule or a capped cluster in HSE06-D3(BJ), ωB97M-V, r²SCAN+rVV10, in a triple-zeta basis, in the DFT code, 3 runs (1 to 18 atoms): 4 to 63 s each on 8 vCPUs (AMD EPYC, AMD EPYC 9755, Intel Xeon).", "CCSD(T) of a molecule or a capped cluster in a triple-zeta basis, with MP2 in a quadruple-zeta one, in the DFT code, 2 runs (17 to 18 atoms): 62 to 336 s each on 32 vCPUs (AMD EPYC, Intel Xeon).", "CCSD(T) of a molecule or a capped cluster in a triple-zeta basis, with MP2 in a quadruple-zeta one, in the DFT code (1 atoms): 3 s on 8 vCPUs (AMD EPYC).", "search for open lines to the bond with the learned potential PET-MAD and D3(BJ) (87 atoms): 422 s on 16 vCPUs (AMD EPYC).", "r²SCAN+rVV10 search for a direct attack in the DFT code, with the learned potential PET-MAD choosing the steps, 7 runs (87 atoms): 940 to 3,210 s each on 16 vCPUs (AMD EPYC, AMD EPYC 9755, Intel Xeon).", "search for an intact product with the learned potential PET-MAD and D3(BJ) (87 atoms): 316 s on 16 vCPUs (Intel Xeon)."]}